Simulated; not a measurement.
{"formula": "DyZnIn", "space_group": "P6_3/mmc", "property": "optical response and colour of a metal", "method": {"name": "r²SCAN", "program": "our DFT code", "known_error": "In our tests on 21 metals, its reflectance near 633 nm missed the measured one by 4 percentage points in the median, but by 19 to 28 in copper, TiN and AuAl₂, and in an earlier test by 38 in VN."}, "notes": ["The spectrum is that of independent particles, without local fields or spin–orbit coupling. The free electrons' damping isn't calculated, but taken as 0.1 eV. The transitions between bands are smeared by 0.1 eV, and their lifetimes, which would smooth peaks and dips, are left out.", "A reflectance is a flat surface's at normal incidence, and the colour is that of its mirror reflection in daylight. They and ε are means over polarisations. The film is free-standing and has that mean ε, and the sunlight is AM1.5G. The sphere is far smaller than the wavelength, and a value for a range is a mean over photon energy. The dip is the lowest clear local minimum from 390 to 750 nm, and its place is only rough.", "The 4f electrons of Dy are held in the core, so every transition from or to them is missing.", "The lowest plasmon is taken as the first energy at which ε₁ rises through zero with an ε₂ under 2, or under 5 if that zero is sharp. The strongest peak of energy loss can lie far higher. Over 8 eV ε₁ often grazes zero, so the plasmon can be many eV wide, and another zero could have counted. Its energy hasn't been tested against measurement.", "The remaining notes are on the crystal's structure and ground state.", "Dy is calculated as trivalent, with its 4f electrons held in the core, so their moment and levels are left out. Its PAW file is pslibrary's, regenerated with an added f projector that was set by agreement with VASP."], "caution": "The crystal's structure or ground state is in some doubt; see the notes after the results.", "structure": {"cell": {"a": 4.612, "c": 7.281}, "sites": [["Dy", "2a", 0, 0, 0], ["Zn", "2c", "1/3", "2/3", 0.25], ["In", "2d", "1/3", "2/3", 0.75]], "relaxed_in": "r²SCAN", "starting_structure": "a calculated one from the Materials Project"}, "values": {"unscreened_plasma_energy_of_free_electrons_eV": 3.98, "least_unscreened_plasma_energy_over_polarisations_eV": 3.05, "polarisation_of_plasmon_and_onset": "across c", "lowest_plasmon_eV": 12.87, "interband_onset_eV": null, "reflectance_percent": {"450 nm": 44, "550 nm": 42, "633 nm": 47, "650 nm": 50}, "permittivity_at_633_nm": {"ε1": -1.5, "ε2": 12}, "dip_in_reflectance": {"wavelength_nm": 490, "reflectance_percent": 41}, "interband_ε2": {"0.5 eV": 91, "0.75 eV": 24, "1 eV": 15, "1.25 eV": 22, "1.5 eV": 24, "2 eV": 11, "3 eV": 14, "5 eV": 7.9}, "plasmonic_quality_−ε1/ε2_at_633_nm": 0.12, "colour_CIELAB": {"L*": 71, "a*": 4, "b*": -1, "C*": 4}, "sunlight_absorbed_by_an_opaque_piece_percent": 45, "daylight_through_a_10_nm_film_percent": 37, "width_of_hyperbolic_range_eV": 0.0, "absorption_of_a_small_sphere_in_water_um2_per_um3": {"400 to 700 nm": 17, "700 to 1350 nm": 6.5}, "mean_interband_ε2_from_800_to_2500_nm": 27}, "ground_state": {"method": "r²SCAN", "program": "our DFT code", "energy_above_hull_meV_per_atom": 0, "magnetic_order_without_4f_moments": "none"}, "notes_on_the_results": {"notes": ["The free electrons' plasma energy is 3.98 eV (4.4 across c and 3.1 along c). The plasmon is given for light polarised across c, where the crystal conducts best. That polarisation's ε₁ first rises through zero at 0.96 eV, but with an ε₂ of 10 that is too damped to count as a plasmon. The lowest zero that is sharp, or has little loss, is the plasmon at 12.87 eV.", "Up to 8 eV, the mean ε₂ of the transitions between bands has local peaks of 25 at 1.4 eV and 15 at 4.1 eV. For light polarised across c, the ε₂ of the transitions between bands is already over 1 at 0.3 eV, the lowest energy that is looked at, so no onset is given. A clear window, in which it stays under 1 just above the plasmon, is looked for only where the plasmon lies under 5 eV.", "At 633 nm, depending on the polarisation, it reflects 46% across c and 51% along c, a contrast of 5 points.", "The absorption of a small sphere of it in water has no strong, clear peak between 0.5 and 5 eV, but rises to 64 μm² per μm³ by 5 eV. The sphere's plasmon needs ε₁ near −3.5 and a small ε₂.", "From 2.97 eV to 4.08 eV, ε₁ is negative for one polarisation and positive for another, and that is the widest of several such stretches. But to count as hyperbolic it has to be larger in size than ε₂ in both, and no such range is 0.05 eV wide. Within that stretch it comes nearest at 3.75 eV, where ε is 3.2 + 15i across c and −2.6 + 12i along c.", "The remaining notes are on the crystal's structure and ground state.", "Learned potentials relaxed some other structures of this formula and put them higher, and DFT didn't calculate them, so one may still be lower."]}, "run_times": {"this_property": ["Our DFT code, r²SCAN single point with independent-particle optics (6 atoms, 600 k-points, 49 empty bands): 11 min on 4 vCPUs (AMD EPYC)."]}}